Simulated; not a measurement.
{"material": "amorphous Ti₀.₆P₀.₄O₂.₂ on GaN", "family": "amorphous insulators on GaN and silicon carbide", "design": {"channel": "GaN", "host": "Ti", "guest": "P", "share": 0.4, "nitrogen": 0}, "what": "one periodic stack of amorphous Ti₀.₆P₀.₄O₂.₂ and GaN(0001), with two interfaces", "formula": "Ga120Ti21H18N120O86P14", "method": "Quenched from the melt with the learned potential PET-MAD, and partly relaxed in r²SCAN with the channel's inner planes held. The barriers use this stack's line-up, HSE06 edges for the channel, and dielectric-dependent PBE0 edges for the vibrating glass. The channel is two mirrored halves, whose backs are capped with hydrogen and face each other across a gap.", "check_against_measurements": {"summary": "Barriers for holes were compared with 18 photoemission values from three groups, mostly of simple oxides on GaN. A change of insulator within one group's values was 0.63 eV off, against 1.03 eV for predicting no change, but among the metal oxides alone it was hardly better than predicting no change. Barriers for electrons failed the same check (1.6 eV off, no better than no change), and oxynitrides, the interface's own dipole and the other properties are unchecked.", "properties": {"barrier for holes": {"bar": "missed, with an error in a change of 0.63 eV, where 0.5 was allowed and predicting no change gives 1.03", "least_change_taken_as_resolved": "0.65 eV"}}, "failed": {"barrier for electrons": "an error in a change of 1.63 eV, against a bar of 0.50 and 1.60 for predicting no change"}}, "known_limit": "Against 12 measured cases on GaN and SiC, ten of this method's conduction edges were within about 0.8 eV, as often high as low. MgO's was about 3 eV too low, and that of an oxide of Al and Ti 1.5 eV too high. So a change in the barrier for electrons between insulators was no better than predicting none.", "caveats": ["By our own rule, a cell is partly crystallised if its cations' strongest Bragg peak is over half a perfect crystal's. Glassy ones have 0.15 to 0.4 of it, and some lie between.", "The hybrid's gaps of these glasses can miss those of real films by about 2 eV either way. Silica's is 9.9 eV against a measured 8.9 (Afanas'ev and Stesmans, 2000), and MgO's barriers on GaN are 2.3 eV for holes and 0.1 for electrons, against a measured 1.2 and 2.8 (Supardan and colleagues, 2019)."], "against_photoemission": "This very pair wasn't compared. In the check's TiO₂ on GaN, the insulator's conduction edge over the channel's valence edge is 0.53 eV above one group's measured value, and the barrier for holes is 0.34 eV above one group's measured value. This design may miss by another amount.", "quench_ps": 14.1, "partly_crystallised": false, "strongest_bragg_peak_of_the_cations": 0.355, "barriers_ev": {"electrons": 1.452, "holes": 1.313}, "r2scan_gap_at_one_k_point_ev": 2.272, "largest_force_left_ev_angstrom": 0.153, "structure_from_learned_potential": {"lattice_angstrom": [[9.567, 5.524, 0.0], [-9.567, 5.524, 0.0], [0.0, 0.0, 47.882]], "sites_fractional": [["Ga", 0.9964, 0.5023, 0.5866], ["Ga", 0.1686, 0.8337, 0.5848], ["Ga", 0.9993, 0.0002, 0.5862], ["Ga", 0.1654, 0.333, 0.5847], ["Ga", 0.3337, 0.6678, 0.5855], ["Ga", 0.3318, 0.1669, 0.5842], ["Ga", 0.4973, 0.4981, 0.5859], ["Ga", 0.667, 0.8338, 0.5862], ["Ga", 0.5019, 0.0022, 0.5821], ["Ga", 0.6637, 0.3286, 0.5849], ["Ga", 0.8332, 0.6658, 0.5871], ["Ga", 0.8283, 0.1648, 0.5858], ["N", 0.1651, 0.6646, 0.5724], ["N", 0.334, 0.0027, 0.5714], ["N", 0.1632, 0.1649, 0.5718], ["N", 0.3325, 0.5014, 0.5723], ["N", 0.5018, 0.8335, 0.5719], ["N", 0.4999, 0.3337, 0.5721], ["N", 0.665, 0.6641, 0.5734], ["N", 0.8331, 0.0012, 0.5726], ["N", 0.6671, 0.1669, 0.5703], ["N", 0.8284, 0.4987, 0.5727], ["N", 0.0004, 0.8322, 0.573], ["N", 0.9975, 0.3342, 0.5742], ["Ga", 0.1664, 0.6661, 0.5317], ["Ga", 0.3332, 0.0005, 0.531], ["Ga", 0.1656, 0.1659, 0.5314], ["Ga", 0.3337, 0.5005, 0.5316], ["Ga", 0.5007, 0.8328, 0.5313], ["Ga", 0.5004, 0.3337, 0.5315], ["Ga", 0.6666, 0.6661, 0.5323], ["Ga", 0.8333, 0.0002, 0.5319], ["Ga", 0.6673, 0.1672, 0.5306], ["Ga", 0.8327, 0.5002, 0.532], ["Ga", 0.9998, 0.8331, 0.5321], ["Ga", 0.9994, 0.3336, 0.5323], ["N", 0.0, 0.5, 0.5184], ["N", 0.1667, 0.8333, 0.5184], ["N", 0.0, 0.0, 0.5184], ["N", 0.1667, 0.3333, 0.5184], ["N", 0.3333, 0.6667, 0.5184], ["N", 0.3333, 0.1667, 0.5184], ["N", 0.5, 0.5, 0.5184], ["N", 0.6667, 0.8333, 0.5184], ["N", 0.5, 0.0, 0.5184], ["N", 0.6667, 0.3333, 0.5184], ["N", 0.8333, 0.6667, 0.5184], ["N", 0.8333, 0.1667, 0.5184], ["Ga", 0.0, 0.5, 0.4775], ["Ga", 0.1667, 0.8333, 0.4775], ["Ga", 0.0, 0.0, 0.4775], ["Ga", 0.1667, 0.3333, 0.4775], ["Ga", 0.3333, 0.6667, 0.4775], ["Ga", 0.3333, 0.1667, 0.4775], ["Ga", 0.5, 0.5, 0.4775], ["Ga", 0.6667, 0.8333, 0.4775], ["Ga", 0.5, 0.0, 0.4775], ["Ga", 0.6667, 0.3333, 0.4775], ["Ga", 0.8333, 0.6667, 0.4775], ["Ga", 0.8333, 0.1667, 0.4775], ["N", 0.1667, 0.6667, 0.4641], ["N", 0.3333, 1.0, 0.4641], ["N", 0.1667, 0.1667, 0.4641], ["N", 0.3333, 0.5, 0.4641], ["N", 0.5, 0.8333, 0.4641], ["N", 0.5, 0.3333, 0.4641], ["N", 0.6667, 0.6667, 0.4641], ["N", 0.8333, 1.0, 0.4641], ["N", 0.6667, 0.1667, 0.4641], ["N", 0.8333, 0.5, 0.4641], ["N", 0.0, 0.8333, 0.4641], ["N", 1.0, 0.3333, 0.4641], ["Ga", 0.1667, 0.6667, 0.4233], ["Ga", 0.3333, 1.0, 0.4233], ["Ga", 0.1667, 0.1667, 0.4233], ["Ga", 0.3333, 0.5, 0.4233], ["Ga", 0.5, 0.8333, 0.4233], ["Ga", 0.5, 0.3333, 0.4233], ["Ga", 0.6667, 0.6667, 0.4233], ["Ga", 0.8333, 1.0, 0.4233], ["Ga", 0.6667, 0.1667, 0.4233], ["Ga", 0.8333, 0.5, 0.4233], ["Ga", 0.0, 0.8333, 0.4233], ["Ga", 1.0, 0.3333, 0.4233], ["N", 0.0, 0.5, 0.4099], ["N", 0.1667, 0.8333, 0.4099], ["N", 0.0, 0.0, 0.4099], ["N", 0.1667, 0.3333, 0.4099], ["N", 0.3333, 0.6667, 0.4099], ["N", 0.3333, 0.1667, 0.4099], ["N", 0.5, 0.5, 0.4099], ["N", 0.6667, 0.8333, 0.4099], ["N", 0.5, 0.0, 0.4099], ["N", 0.6667, 0.3333, 0.4099], ["N", 0.8333, 0.6667, 0.4099], ["N", 0.8333, 0.1667, 0.4099], ["Ga", 0.0, 0.5, 0.369], ["Ga", 0.1667, 0.8333, 0.369], ["Ga", 0.0, 0.0, 0.369], ["Ga", 0.1667, 0.3333, 0.369], ["Ga", 0.3333, 0.6667, 0.369], ["Ga", 0.3333, 0.1667, 0.369], ["Ga", 0.5, 0.5, 0.369], ["Ga", 0.6667, 0.8333, 0.369], ["Ga", 0.5, 0.0, 0.369], ["Ga", 0.6667, 0.3333, 0.369], ["Ga", 0.8333, 0.6667, 0.369], ["Ga", 0.8333, 0.1667, 0.369], ["N", 0.1667, 0.6667, 0.3556], ["N", 0.3333, 1.0, 0.3556], ["N", 0.1667, 0.1667, 0.3556], ["N", 0.3333, 0.5, 0.3556], ["N", 0.5, 0.8333, 0.3556], ["N", 0.5, 0.3333, 0.3556], ["N", 0.6667, 0.6667, 0.3556], ["N", 0.8333, 1.0, 0.3556], ["N", 0.6667, 0.1667, 0.3556], ["N", 0.8333, 0.5, 0.3556], ["N", 0.0, 0.8333, 0.3556], ["N", 1.0, 0.3333, 0.3556], ["H", 0.3333, 1.0, 0.3343], ["H", 0.1667, 0.1667, 0.3343], ["H", 0.3333, 0.5, 0.3343], ["H", 0.5, 0.8333, 0.3343], ["H", 0.6667, 0.6667, 0.3343], ["H", 0.6667, 0.1667, 0.3343], ["H", 0.8333, 0.5, 0.3343], ["H", 0.0, 0.8333, 0.3343], ["H", 1.0, 0.3333, 0.3343], ["Ga", 0.0039, 0.5026, 0.9988], ["Ga", 0.1676, 0.8317, 0.9997], ["Ga", 0.9983, 0.9997, 0.0002], ["Ga", 0.1666, 0.3356, 0.9988], ["Ga", 0.3324, 0.6665, 0.0012], ["Ga", 0.3378, 0.1676, 1.0], ["Ga", 0.4995, 0.4968, 0.0009], ["Ga", 0.6677, 0.8353, 0.0021], ["Ga", 0.5031, 0.9967, 1.0], ["Ga", 0.6674, 0.3349, 0.0012], ["Ga", 0.8354, 0.6701, 0.9985], ["Ga", 0.8363, 0.1722, 0.9991], ["N", 0.1666, 0.6665, 0.0143], ["N", 0.3355, 0.9996, 0.0125], ["N", 0.1679, 0.1667, 0.0116], ["N", 0.3347, 0.4992, 0.0133], ["N", 0.5001, 0.8294, 0.015], ["N", 0.5003, 0.3329, 0.015], ["N", 0.6668, 0.6649, 0.0131], ["N", 0.8339, 0.0044, 0.0136], ["N", 0.668, 0.1685, 0.013], ["N", 0.8365, 0.5041, 0.012], ["N", 0.0015, 0.8345, 0.0132], ["N", 0.0027, 0.337, 0.0138], ["Ga", 0.1663, 0.6662, 0.0544], ["Ga", 0.3337, 0.9997, 0.0537], ["Ga", 0.167, 0.1671, 0.0535], ["Ga", 0.3333, 0.4998, 0.0541], ["Ga", 0.4998, 0.8326, 0.0549], ["Ga", 0.5, 0.3332, 0.0549], ["Ga", 0.6668, 0.6659, 0.0541], ["Ga", 0.8337, 0.0014, 0.0543], ["Ga", 0.6672, 0.1668, 0.0539], ["Ga", 0.8347, 0.5012, 0.0535], ["Ga", 0.0003, 0.8332, 0.0539], ["Ga", 0.0006, 0.3342, 0.0539], ["N", 0.0, 0.5, 0.0676], ["N", 0.1667, 0.8333, 0.0676], ["N", 0.0, 0.0, 0.0676], ["N", 0.1667, 0.3333, 0.0676], ["N", 0.3333, 0.6667, 0.0676], ["N", 0.3333, 0.1667, 0.0676], ["N", 0.5, 0.5, 0.0676], ["N", 0.6667, 0.8333, 0.0676], ["N", 0.5, 0.0, 0.0676], ["N", 0.6667, 0.3333, 0.0676], ["N", 0.8333, 0.6667, 0.0676], ["N", 0.8333, 0.1667, 0.0676], ["Ga", 0.0, 0.5, 0.1085], ["Ga", 0.1667, 0.8333, 0.1085], ["Ga", 0.0, 0.0, 0.1085], ["Ga", 0.1667, 0.3333, 0.1085], ["Ga", 0.3333, 0.6667, 0.1085], ["Ga", 0.3333, 0.1667, 0.1085], ["Ga", 0.5, 0.5, 0.1085], ["Ga", 0.6667, 0.8333, 0.1085], ["Ga", 0.5, 0.0, 0.1085], ["Ga", 0.6667, 0.3333, 0.1085], ["Ga", 0.8333, 0.6667, 0.1085], ["Ga", 0.8333, 0.1667, 0.1085], ["N", 0.1667, 0.6667, 0.1219], ["N", 0.3333, 1.0, 0.1219], ["N", 0.1667, 0.1667, 0.1219], ["N", 0.3333, 0.5, 0.1219], ["N", 0.5, 0.8333, 0.1219], ["N", 0.5, 0.3333, 0.1219], ["N", 0.6667, 0.6667, 0.1219], ["N", 0.8333, 1.0, 0.1219], ["N", 0.6667, 0.1667, 0.1219], ["N", 0.8333, 0.5, 0.1219], ["N", 0.0, 0.8333, 0.1219], ["N", 1.0, 0.3333, 0.1219], ["Ga", 0.1667, 0.6667, 0.1627], ["Ga", 0.3333, 1.0, 0.1627], ["Ga", 0.1667, 0.1667, 0.1627], ["Ga", 0.3333, 0.5, 0.1627], ["Ga", 0.5, 0.8333, 0.1627], ["Ga", 0.5, 0.3333, 0.1627], ["Ga", 0.6667, 0.6667, 0.1627], ["Ga", 0.8333, 1.0, 0.1627], ["Ga", 0.6667, 0.1667, 0.1627], ["Ga", 0.8333, 0.5, 0.1627], ["Ga", 0.0, 0.8333, 0.1627], ["Ga", 1.0, 0.3333, 0.1627], ["N", 0.0, 0.5, 0.1761], ["N", 0.1667, 0.8333, 0.1761], ["N", 0.0, 0.0, 0.1761], ["N", 0.1667, 0.3333, 0.1761], ["N", 0.3333, 0.6667, 0.1761], ["N", 0.3333, 0.1667, 0.1761], ["N", 0.5, 0.5, 0.1761], ["N", 0.6667, 0.8333, 0.1761], ["N", 0.5, 0.0, 0.1761], ["N", 0.6667, 0.3333, 0.1761], ["N", 0.8333, 0.6667, 0.1761], ["N", 0.8333, 0.1667, 0.1761], ["Ga", 0.0, 0.5, 0.217], ["Ga", 0.1667, 0.8333, 0.217], ["Ga", 0.0, 0.0, 0.217], ["Ga", 0.1667, 0.3333, 0.217], ["Ga", 0.3333, 0.6667, 0.217], ["Ga", 0.3333, 0.1667, 0.217], ["Ga", 0.5, 0.5, 0.217], ["Ga", 0.6667, 0.8333, 0.217], ["Ga", 0.5, 0.0, 0.217], ["Ga", 0.6667, 0.3333, 0.217], ["Ga", 0.8333, 0.6667, 0.217], ["Ga", 0.8333, 0.1667, 0.217], ["N", 0.1667, 0.6667, 0.2303], ["N", 0.3333, 1.0, 0.2303], ["N", 0.1667, 0.1667, 0.2303], ["N", 0.3333, 0.5, 0.2303], ["N", 0.5, 0.8333, 0.2303], ["N", 0.5, 0.3333, 0.2303], ["N", 0.6667, 0.6667, 0.2303], ["N", 0.8333, 1.0, 0.2303], ["N", 0.6667, 0.1667, 0.2303], ["N", 0.8333, 0.5, 0.2303], ["N", 0.0, 0.8333, 0.2303], ["N", 1.0, 0.3333, 0.2303], ["H", 0.3333, 1.0, 0.2516], ["H", 0.1667, 0.1667, 0.2516], ["H", 0.3333, 0.5, 0.2516], ["H", 0.5, 0.8333, 0.2516], ["H", 0.6667, 0.6667, 0.2516], ["H", 0.6667, 0.1667, 0.2516], ["H", 0.8333, 0.5, 0.2516], ["H", 0.0, 0.8333, 0.2516], ["H", 1.0, 0.3333, 0.2516], ["O", 0.3076, 0.3724, 0.9093], ["P", 0.8317, 0.8406, 0.9499], ["O", 0.478, 0.5223, 0.7774], ["O", 0.8188, 0.8573, 0.6808], ["O", 0.9688, 0.4796, 0.6775], ["O", 0.9487, 0.9944, 0.8718], ["O", 0.4421, 0.868, 0.7904], ["O", 0.33, 0.6674, 0.9626], ["O", 0.0148, 0.231, 0.9083], ["O", 0.7193, 0.2695, 0.8014], ["O", 0.9788, 0.9799, 0.6243], ["O", 0.5221, 0.3331, 0.9196], ["Ti", 0.0065, 0.3451, 0.9398], ["Ti", 0.7774, 0.9573, 0.8901], ["O", 0.8268, 0.854, 0.9186], ["O", 0.1484, 0.7369, 0.7731], ["O", 0.1701, 0.3607, 0.9609], ["O", 0.6661, 0.8341, 0.8626], ["P", 0.9626, 0.4644, 0.7094], ["P", 0.1757, 0.8537, 0.6854], ["O", 0.1161, 0.9155, 0.8596], ["Ti", 0.6788, 0.4761, 0.7067], ["O", 0.6497, 0.8583, 0.7177], ["Ti", 0.2214, 0.7432, 0.8078], ["O", 0.3832, 0.1934, 0.9618], ["O", 0.6795, 0.6464, 0.7099], ["Ti", 0.1307, 0.4601, 0.8324], ["Ti", 0.9967, 0.1256, 0.8002], ["P", 0.6549, 0.1567, 0.6361], ["O", 0.0396, 0.7678, 0.6685], ["O", 0.3563, 0.7052, 0.6233], ["O", 0.4933, 0.1592, 0.831], ["P", 0.5713, 0.2221, 0.8043], ["O", 0.2793, 0.6022, 0.8018], ["O", 0.3095, 0.3085, 0.6652], ["O", 0.3667, 0.7362, 0.8733], ["O", 0.2852, 0.8127, 0.6758], ["O", 0.8763, 0.2206, 0.9623], ["O", 0.2899, 0.4943, 0.849], ["Ti", 0.3567, 0.8481, 0.6392], ["O", 0.3382, 0.1989, 0.8668], ["O", 0.5234, 0.523, 0.8707], ["O", 0.1023, 0.6086, 0.8319], ["O", 0.6485, 0.9469, 0.9143], ["P", 0.214, 0.229, 0.7508], ["O", 0.0124, 0.3517, 0.8613], ["O", 0.1811, 0.5198, 0.9208], ["O", 0.3612, 0.684, 0.7501], ["O", 0.2704, 0.9107, 0.8215], ["O", 0.1502, 0.8268, 0.7162], ["P", 0.5072, 0.3326, 0.9512], ["P", 0.4829, 0.9813, 0.7675], ["O", 0.1642, 0.8018, 0.9622], ["Ti", 0.1769, 0.6784, 0.9404], ["O", 0.3226, 0.1924, 0.6224], ["O", 0.2251, 0.8586, 0.6216], ["P", 0.0063, 0.9462, 0.8486], ["Ti", 0.744, 0.9443, 0.7536], ["O", 0.7433, 0.5048, 0.6716], ["O", 0.8421, 0.6826, 0.6265], ["O", 0.9346, 0.3219, 0.7201], ["O", 0.6465, 0.3586, 0.9635], ["Ti", 0.9159, 0.5837, 0.6529], ["O", 0.2054, 0.1716, 0.7209], ["Ti", 0.3228, 0.5051, 0.9352], ["O", 0.6464, 0.2806, 0.6225], ["Ti", 0.4249, 0.3526, 0.8886], ["O", 0.9735, 0.5309, 0.6235], ["P", 0.3089, 0.8073, 0.8921], ["P", 0.7527, 0.8076, 0.7099], ["O", 0.8314, 0.708, 0.96], ["Ti", 0.4613, 0.6378, 0.8594], ["Ti", 0.2266, 0.7375, 0.7412], ["O", 0.4787, 0.4534, 0.9614], ["O", 0.3779, 0.9328, 0.7438], ["O", 0.4799, 0.6577, 0.9232], ["O", 0.5346, 0.3459, 0.7971], ["O", 0.1543, 0.7266, 0.9001], ["O", 0.8951, 0.3587, 0.907], ["O", 0.503, 0.3069, 0.7009], ["O", 0.9885, 0.452, 0.7727], ["O", 0.8433, 0.4884, 0.7199], ["O", 0.4565, 0.4564, 0.6242], ["Ti", 0.7222, 0.8397, 0.8244], ["O", 0.5195, 0.0149, 0.622], ["O", 0.3734, 0.2839, 0.7573], ["Ti", 0.9963, 0.3243, 0.7584], ["O", 0.3606, 0.9532, 0.879], ["O", 0.8209, 0.0205, 0.8174], ["O", 0.9586, 0.9716, 0.9622], ["O", 0.4795, 0.1121, 0.7798], ["O", 0.6236, 0.4469, 0.7489], ["O", 0.0809, 0.0635, 0.8263], ["Ti", 0.5291, 0.8368, 0.94], ["Ti", 0.8361, 0.84, 0.6416], ["O", 0.1306, 0.1188, 0.7722], ["O", 0.2418, 0.0124, 0.6789], ["O", 0.8583, 0.8754, 0.7339], ["O", 0.8797, 0.8207, 0.8328], ["O", 0.8954, 0.1146, 0.7656], ["O", 0.106, 0.5731, 0.7209], ["O", 0.8071, 0.1327, 0.8771], ["O", 0.3707, 0.8329, 0.9219], ["O", 0.6644, 0.8175, 0.7811], ["O", 0.7836, 0.1544, 0.6235], ["P", 0.3215, 0.3235, 0.6332], ["O", 0.5274, 0.6929, 0.8232], ["Ti", 0.4406, 0.6754, 0.7825], ["Ti", 0.3274, 0.1978, 0.6919], ["Ti", 0.315, 0.0354, 0.8512], ["O", 0.5387, 0.9631, 0.9651], ["O", 0.0253, 0.5167, 0.9598], ["O", 0.0653, 0.3058, 0.8046], ["O", 0.6283, 0.0272, 0.7565], ["P", 0.9318, 0.2709, 0.8878], ["O", 0.6343, 0.1415, 0.6663], ["P", 0.5111, 0.41, 0.7698], ["O", 0.1833, 0.3481, 0.7499], ["O", 0.6895, 0.8255, 0.624], ["O", 0.1927, 0.3294, 0.6229], ["O", 0.6928, 0.8311, 0.9626]]}, "structure_after_r2scan": {"lattice_angstrom": [[9.567, 5.524, 0.0], [-9.567, 5.524, 0.0], [0.0, 0.0, 47.882]], "sites_fractional": [["Ga", 0.9967, 0.5026, 0.5875], ["Ga", 0.1695, 0.8337, 0.5853], ["Ga", 0.9993, 0.0, 0.5867], ["Ga", 0.1665, 0.3325, 0.5856], ["Ga", 0.334, 0.6673, 0.5856], ["Ga", 0.3322, 0.1662, 0.5845], ["Ga", 0.4974, 0.497, 0.5865], ["Ga", 0.6673, 0.8335, 0.5867], ["Ga", 0.5027, 0.0022, 0.5823], ["Ga", 0.6639, 0.3285, 0.5853], ["Ga", 0.8341, 0.6666, 0.588], ["Ga", 0.8289, 0.1648, 0.5863], ["N", 0.1654, 0.6644, 0.5726], ["N", 0.3347, 0.0023, 0.5716], ["N", 0.1637, 0.1648, 0.5721], ["N", 0.3331, 0.5006, 0.5726], ["N", 0.5022, 0.8335, 0.572], ["N", 0.5001, 0.3332, 0.5722], ["N", 0.6654, 0.6638, 0.5739], ["N", 0.8332, 0.0011, 0.5728], ["N", 0.668, 0.1672, 0.5704], ["N", 0.829, 0.4992, 0.5733], ["N", 0.0009, 0.8324, 0.5734], ["N", 0.9988, 0.3345, 0.5747], ["Ga", 0.1663, 0.666, 0.532], ["Ga", 0.3332, 0.0005, 0.5311], ["Ga", 0.1656, 0.1659, 0.5316], ["Ga", 0.3336, 0.5003, 0.5319], ["Ga", 0.5008, 0.8329, 0.5315], ["Ga", 0.5005, 0.3337, 0.5317], ["Ga", 0.6667, 0.666, 0.5326], ["Ga", 0.8333, 0.0003, 0.5322], ["Ga", 0.6675, 0.1673, 0.5307], ["Ga", 0.8327, 0.5004, 0.5323], ["Ga", 0.9998, 0.8331, 0.5323], ["Ga", 0.9997, 0.3337, 0.5326], ["N", 0.0, 0.5, 0.5184], ["N", 0.1667, 0.8333, 0.5184], ["N", 0.0, 0.0, 0.5184], ["N", 0.1667, 0.3333, 0.5184], ["N", 0.3333, 0.6667, 0.5184], ["N", 0.3333, 0.1667, 0.5184], ["N", 0.5, 0.5, 0.5184], ["N", 0.6667, 0.8333, 0.5184], ["N", 0.5, 0.0, 0.5184], ["N", 0.6667, 0.3333, 0.5184], ["N", 0.8333, 0.6667, 0.5184], ["N", 0.8333, 0.1667, 0.5184], ["Ga", 0.0, 0.5, 0.4775], ["Ga", 0.1667, 0.8333, 0.4775], ["Ga", 0.0, 0.0, 0.4775], ["Ga", 0.1667, 0.3333, 0.4775], ["Ga", 0.3333, 0.6667, 0.4775], ["Ga", 0.3333, 0.1667, 0.4775], ["Ga", 0.5, 0.5, 0.4775], ["Ga", 0.6667, 0.8333, 0.4775], ["Ga", 0.5, 0.0, 0.4775], ["Ga", 0.6667, 0.3333, 0.4775], ["Ga", 0.8333, 0.6667, 0.4775], ["Ga", 0.8333, 0.1667, 0.4775], ["N", 0.1667, 0.6667, 0.4641], ["N", 0.3333, 1.0, 0.4641], ["N", 0.1667, 0.1667, 0.4641], ["N", 0.3333, 0.5, 0.4641], ["N", 0.5, 0.8333, 0.4641], ["N", 0.5, 0.3333, 0.4641], ["N", 0.6667, 0.6667, 0.4641], ["N", 0.8333, 1.0, 0.4641], ["N", 0.6667, 0.1667, 0.4641], ["N", 0.8333, 0.5, 0.4641], ["N", 0.0, 0.8333, 0.4641], ["N", 1.0, 0.3333, 0.4641], ["Ga", 0.1667, 0.6667, 0.4233], ["Ga", 0.3333, 1.0, 0.4233], ["Ga", 0.1667, 0.1667, 0.4233], ["Ga", 0.3333, 0.5, 0.4233], ["Ga", 0.5, 0.8333, 0.4233], ["Ga", 0.5, 0.3333, 0.4233], ["Ga", 0.6667, 0.6667, 0.4233], ["Ga", 0.8333, 1.0, 0.4233], ["Ga", 0.6667, 0.1667, 0.4233], ["Ga", 0.8333, 0.5, 0.4233], ["Ga", 0.0, 0.8333, 0.4233], ["Ga", 1.0, 0.3333, 0.4233], ["N", 0.0, 0.5, 0.4099], ["N", 0.1667, 0.8333, 0.4099], ["N", 0.0, 0.0, 0.4099], ["N", 0.1667, 0.3333, 0.4099], ["N", 0.3333, 0.6667, 0.4099], ["N", 0.3333, 0.1667, 0.4099], ["N", 0.5, 0.5, 0.4099], ["N", 0.6667, 0.8333, 0.4099], ["N", 0.5, 0.0, 0.4099], ["N", 0.6667, 0.3333, 0.4099], ["N", 0.8333, 0.6667, 0.4099], ["N", 0.8333, 0.1667, 0.4099], ["Ga", 0.0, 0.5, 0.369], ["Ga", 0.1667, 0.8333, 0.369], ["Ga", 0.0, 0.0, 0.369], ["Ga", 0.1667, 0.3333, 0.369], ["Ga", 0.3333, 0.6667, 0.369], ["Ga", 0.3333, 0.1667, 0.369], ["Ga", 0.5, 0.5, 0.369], ["Ga", 0.6667, 0.8333, 0.369], ["Ga", 0.5, 0.0, 0.369], ["Ga", 0.6667, 0.3333, 0.369], ["Ga", 0.8333, 0.6667, 0.369], ["Ga", 0.8333, 0.1667, 0.369], ["N", 0.1667, 0.6667, 0.3556], ["N", 0.3333, 1.0, 0.3556], ["N", 0.1667, 0.1667, 0.3556], ["N", 0.3333, 0.5, 0.3556], ["N", 0.5, 0.8333, 0.3556], ["N", 0.5, 0.3333, 0.3556], ["N", 0.6667, 0.6667, 0.3556], ["N", 0.8333, 1.0, 0.3556], ["N", 0.6667, 0.1667, 0.3556], ["N", 0.8333, 0.5, 0.3556], ["N", 0.0, 0.8333, 0.3556], ["N", 1.0, 0.3333, 0.3556], ["H", 0.3333, 1.0, 0.3343], ["H", 0.1667, 0.1667, 0.3343], ["H", 0.3333, 0.5, 0.3343], ["H", 0.5, 0.8333, 0.3343], ["H", 0.6667, 0.6667, 0.3343], ["H", 0.6667, 0.1667, 0.3343], ["H", 0.8333, 0.5, 0.3343], ["H", 0.0, 0.8333, 0.3343], ["H", 1.0, 0.3333, 0.3343], ["Ga", 0.0037, 0.5031, 0.999], ["Ga", 0.1671, 0.8317, 0.9998], ["Ga", 0.9965, 0.9992, 0.0004], ["Ga", 0.166, 0.3361, 0.9987], ["Ga", 0.3334, 0.6667, 0.0004], ["Ga", 0.3364, 0.168, 0.0001], ["Ga", 0.4988, 0.4971, 0.0005], ["Ga", 0.6662, 0.8344, 0.0019], ["Ga", 0.5023, 0.9977, 0.0002], ["Ga", 0.6661, 0.3355, 0.0009], ["Ga", 0.8343, 0.6703, 0.9986], ["Ga", 0.8356, 0.1722, 0.9999], ["N", 0.1682, 0.6669, 0.014], ["N", 0.3348, 0.0002, 0.0125], ["N", 0.1664, 0.1667, 0.0116], ["N", 0.3345, 0.4996, 0.0131], ["N", 0.4997, 0.8299, 0.0147], ["N", 0.4995, 0.3338, 0.0149], ["N", 0.6659, 0.6648, 0.0131], ["N", 0.832, 0.0033, 0.0138], ["N", 0.667, 0.1692, 0.0131], ["N", 0.8358, 0.5043, 0.0119], ["N", 0.0011, 0.8342, 0.0131], ["N", 0.0028, 0.3377, 0.014], ["Ga", 0.1668, 0.6663, 0.0542], ["Ga", 0.3335, 0.9998, 0.0537], ["Ga", 0.1667, 0.1672, 0.0534], ["Ga", 0.3333, 0.5, 0.0539], ["Ga", 0.4996, 0.8325, 0.0547], ["Ga", 0.4999, 0.3335, 0.0548], ["Ga", 0.6665, 0.6658, 0.0541], ["Ga", 0.8332, 0.0011, 0.0544], ["Ga", 0.6669, 0.1669, 0.0539], ["Ga", 0.8345, 0.5012, 0.0535], ["Ga", 0.0002, 0.8331, 0.0539], ["Ga", 0.0008, 0.3345, 0.0541], ["N", 0.0, 0.5, 0.0676], ["N", 0.1667, 0.8333, 0.0676], ["N", 0.0, 0.0, 0.0676], ["N", 0.1667, 0.3333, 0.0676], ["N", 0.3333, 0.6667, 0.0676], ["N", 0.3333, 0.1667, 0.0676], ["N", 0.5, 0.5, 0.0676], ["N", 0.6667, 0.8333, 0.0676], ["N", 0.5, 0.0, 0.0676], ["N", 0.6667, 0.3333, 0.0676], ["N", 0.8333, 0.6667, 0.0676], ["N", 0.8333, 0.1667, 0.0676], ["Ga", 0.0, 0.5, 0.1085], ["Ga", 0.1667, 0.8333, 0.1085], ["Ga", 0.0, 0.0, 0.1085], ["Ga", 0.1667, 0.3333, 0.1085], ["Ga", 0.3333, 0.6667, 0.1085], ["Ga", 0.3333, 0.1667, 0.1085], ["Ga", 0.5, 0.5, 0.1085], ["Ga", 0.6667, 0.8333, 0.1085], ["Ga", 0.5, 0.0, 0.1085], ["Ga", 0.6667, 0.3333, 0.1085], ["Ga", 0.8333, 0.6667, 0.1085], ["Ga", 0.8333, 0.1667, 0.1085], ["N", 0.1667, 0.6667, 0.1219], ["N", 0.3333, 1.0, 0.1219], ["N", 0.1667, 0.1667, 0.1219], ["N", 0.3333, 0.5, 0.1219], ["N", 0.5, 0.8333, 0.1219], ["N", 0.5, 0.3333, 0.1219], ["N", 0.6667, 0.6667, 0.1219], ["N", 0.8333, 1.0, 0.1219], ["N", 0.6667, 0.1667, 0.1219], ["N", 0.8333, 0.5, 0.1219], ["N", 0.0, 0.8333, 0.1219], ["N", 1.0, 0.3333, 0.1219], ["Ga", 0.1667, 0.6667, 0.1627], ["Ga", 0.3333, 1.0, 0.1627], ["Ga", 0.1667, 0.1667, 0.1627], ["Ga", 0.3333, 0.5, 0.1627], ["Ga", 0.5, 0.8333, 0.1627], ["Ga", 0.5, 0.3333, 0.1627], ["Ga", 0.6667, 0.6667, 0.1627], ["Ga", 0.8333, 1.0, 0.1627], ["Ga", 0.6667, 0.1667, 0.1627], ["Ga", 0.8333, 0.5, 0.1627], ["Ga", 0.0, 0.8333, 0.1627], ["Ga", 1.0, 0.3333, 0.1627], ["N", 0.0, 0.5, 0.1761], ["N", 0.1667, 0.8333, 0.1761], ["N", 0.0, 0.0, 0.1761], ["N", 0.1667, 0.3333, 0.1761], ["N", 0.3333, 0.6667, 0.1761], ["N", 0.3333, 0.1667, 0.1761], ["N", 0.5, 0.5, 0.1761], ["N", 0.6667, 0.8333, 0.1761], ["N", 0.5, 0.0, 0.1761], ["N", 0.6667, 0.3333, 0.1761], ["N", 0.8333, 0.6667, 0.1761], ["N", 0.8333, 0.1667, 0.1761], ["Ga", 0.0, 0.5, 0.217], ["Ga", 0.1667, 0.8333, 0.217], ["Ga", 0.0, 0.0, 0.217], ["Ga", 0.1667, 0.3333, 0.217], ["Ga", 0.3333, 0.6667, 0.217], ["Ga", 0.3333, 0.1667, 0.217], ["Ga", 0.5, 0.5, 0.217], ["Ga", 0.6667, 0.8333, 0.217], ["Ga", 0.5, 0.0, 0.217], ["Ga", 0.6667, 0.3333, 0.217], ["Ga", 0.8333, 0.6667, 0.217], ["Ga", 0.8333, 0.1667, 0.217], ["N", 0.1667, 0.6667, 0.2303], ["N", 0.3333, 1.0, 0.2303], ["N", 0.1667, 0.1667, 0.2303], ["N", 0.3333, 0.5, 0.2303], ["N", 0.5, 0.8333, 0.2303], ["N", 0.5, 0.3333, 0.2303], ["N", 0.6667, 0.6667, 0.2303], ["N", 0.8333, 1.0, 0.2303], ["N", 0.6667, 0.1667, 0.2303], ["N", 0.8333, 0.5, 0.2303], ["N", 0.0, 0.8333, 0.2303], ["N", 1.0, 0.3333, 0.2303], ["H", 0.3333, 1.0, 0.2516], ["H", 0.1667, 0.1667, 0.2516], ["H", 0.3333, 0.5, 0.2516], ["H", 0.5, 0.8333, 0.2516], ["H", 0.6667, 0.6667, 0.2516], ["H", 0.6667, 0.1667, 0.2516], ["H", 0.8333, 0.5, 0.2516], ["H", 0.0, 0.8333, 0.2516], ["H", 1.0, 0.3333, 0.2516], ["O", 0.3009, 0.3683, 0.9107], ["P", 0.8256, 0.8391, 0.9499], ["O", 0.4903, 0.5217, 0.7819], ["O", 0.8204, 0.8599, 0.6819], ["O", 0.9942, 0.5082, 0.6796], ["O", 0.9483, 0.0037, 0.8712], ["O", 0.4468, 0.8631, 0.7947], ["O", 0.3393, 0.6684, 0.9615], ["O", 0.994, 0.2177, 0.9099], ["O", 0.7127, 0.2474, 0.8115], ["O", 0.9788, 0.9831, 0.6248], ["O", 0.5149, 0.3286, 0.9192], ["Ti", 0.0023, 0.3433, 0.941], ["Ti", 0.7863, 0.9752, 0.8916], ["O", 0.8245, 0.8553, 0.9188], ["O", 0.1508, 0.7143, 0.7759], ["O", 0.1673, 0.363, 0.9608], ["O", 0.6682, 0.8447, 0.8663], ["P", 0.9674, 0.4673, 0.7103], ["P", 0.1844, 0.8476, 0.687], ["O", 0.0969, 0.8962, 0.864], ["Ti", 0.6877, 0.482, 0.7083], ["O", 0.6554, 0.8606, 0.7201], ["Ti", 0.2252, 0.736, 0.8112], ["O", 0.3778, 0.1966, 0.9619], ["O", 0.6808, 0.6475, 0.7104], ["Ti", 0.1448, 0.4604, 0.8363], ["Ti", 0.0109, 0.1253, 0.8023], ["P", 0.6543, 0.1561, 0.6363], ["O", 0.0483, 0.7786, 0.6696], ["O", 0.3582, 0.702, 0.6234], ["O", 0.4688, 0.1576, 0.8329], ["P", 0.5686, 0.2141, 0.8086], ["O", 0.2848, 0.5915, 0.8064], ["O", 0.3157, 0.3042, 0.6661], ["O", 0.365, 0.7595, 0.8718], ["O", 0.2887, 0.8037, 0.6755], ["O", 0.8711, 0.2196, 0.9632], ["O", 0.2971, 0.5064, 0.857], ["Ti", 0.3595, 0.8454, 0.6392], ["O", 0.3132, 0.1976, 0.8672], ["O", 0.5277, 0.5245, 0.8736], ["O", 0.1028, 0.6017, 0.8341], ["O", 0.6549, 0.959, 0.9165], ["P", 0.2283, 0.2278, 0.7531], ["O", 0.0156, 0.3569, 0.8645], ["O", 0.1758, 0.5188, 0.9205], ["O", 0.3694, 0.677, 0.7544], ["O", 0.2586, 0.9011, 0.824], ["O", 0.1564, 0.805, 0.7172], ["P", 0.5029, 0.3331, 0.9508], ["P", 0.4872, 0.9743, 0.7713], ["O", 0.1647, 0.8011, 0.9623], ["Ti", 0.1737, 0.6796, 0.9394], ["O", 0.3244, 0.1883, 0.6228], ["O", 0.2264, 0.8557, 0.622], ["P", 0.9966, 0.9331, 0.8504], ["Ti", 0.7514, 0.9411, 0.7565], ["O", 0.7551, 0.5093, 0.6729], ["O", 0.8468, 0.6889, 0.6273], ["O", 0.9177, 0.3127, 0.7159], ["O", 0.6413, 0.3575, 0.9633], ["Ti", 0.9242, 0.5931, 0.6539], ["O", 0.2219, 0.1717, 0.7229], ["Ti", 0.3226, 0.5108, 0.9334], ["O", 0.645, 0.2797, 0.6229], ["Ti", 0.416, 0.3497, 0.8885], ["O", 0.974, 0.5313, 0.6244], ["P", 0.304, 0.82, 0.8919], ["P", 0.7565, 0.8094, 0.7111], ["O", 0.828, 0.7081, 0.9602], ["Ti", 0.4688, 0.6491, 0.8676], ["Ti", 0.2356, 0.7239, 0.7446], ["O", 0.4787, 0.4578, 0.9605], ["O", 0.3806, 0.9232, 0.7479], ["O", 0.467, 0.6626, 0.9149], ["O", 0.555, 0.3487, 0.7986], ["O", 0.1499, 0.7295, 0.9009], ["O", 0.8934, 0.3639, 0.9089], ["O", 0.5131, 0.3097, 0.7029], ["O", 0.9703, 0.3987, 0.7751], ["O", 0.8549, 0.4998, 0.7215], ["O", 0.4588, 0.4528, 0.6248], ["Ti", 0.719, 0.8417, 0.8277], ["O", 0.521, 0.0138, 0.6221], ["O", 0.3875, 0.2871, 0.7599], ["Ti", 0.9972, 0.309, 0.752], ["O", 0.3456, 0.9676, 0.8815], ["O", 0.834, 0.0215, 0.8181], ["O", 0.9491, 0.9707, 0.9628], ["O", 0.4871, 0.1077, 0.783], ["O", 0.6354, 0.4562, 0.7505], ["O", 0.084, 0.0371, 0.8267], ["Ti", 0.5251, 0.8424, 0.9394], ["Ti", 0.8369, 0.8436, 0.6424], ["O", 0.1461, 0.1167, 0.7743], ["O", 0.26, 0.0095, 0.683], ["O", 0.8625, 0.871, 0.7352], ["O", 0.8646, 0.807, 0.8368], ["O", 0.9107, 0.1139, 0.7656], ["O", 0.1051, 0.5446, 0.727], ["O", 0.7974, 0.1416, 0.8773], ["O", 0.3664, 0.8387, 0.9218], ["O", 0.6695, 0.814, 0.784], ["O", 0.7846, 0.1559, 0.624], ["P", 0.3243, 0.3194, 0.6341], ["O", 0.5286, 0.699, 0.8281], ["Ti", 0.4492, 0.6707, 0.7879], ["Ti", 0.3397, 0.1976, 0.6934], ["Ti", 0.2901, 0.0332, 0.8516], ["O", 0.5321, 0.9635, 0.9648], ["O", 0.0255, 0.5174, 0.9603], ["O", 0.0931, 0.2969, 0.8133], ["O", 0.6331, 0.02, 0.7604], ["P", 0.9242, 0.2741, 0.8891], ["O", 0.6325, 0.1402, 0.6665], ["P", 0.5254, 0.413, 0.7722], ["O", 0.1917, 0.3427, 0.7519], ["O", 0.6896, 0.8265, 0.6246], ["O", 0.1956, 0.3261, 0.6239], ["O", 0.6819, 0.823, 0.9622]]}, "definitions": "The barrier for holes is the channel's valence edge less the insulator's, and that for electrons is the insulator's conduction edge less the channel's. By our own rule, the glass's valence edge passes over one filled level for every 20 anions, which in oxides usually puts it 0.2 to 0.7 eV under the highest, and with nitrogen can put it further. Its conduction edge passes over up to as many empty levels that are spread over fewer than ten atoms.", "run_times": ["r²SCAN and HSE06 on the channel's crystal (4 atoms): 11 s on 16 vCPUs (Intel Xeon).", "melt, quench and vibrations of the glass with PET-MAD, 6 runs (112 atoms): 2,794 to 4,199 s each on 4 vCPUs (AMD EPYC).", "r²SCAN relaxation of the glass in the DFT code, 6 runs (112 atoms): 216 to 617 s each on 16 vCPUs (AMD EPYC, Intel Xeon).", "levels of the glass in the DFT code, once with HSE06 and twice with dielectric-dependent PBE0, 6 runs (112 atoms): 343 to 1,052 s each on 16 vCPUs (AMD EPYC, Intel Xeon).", "melt and quench of the insulator on the channel with PET-MAD, 10 runs (289 atoms): 825 to 2,296 s each on 16 vCPUs (AMD EPYC, Intel Xeon).", "r²SCAN relaxation of the stack in the DFT code, 10 runs (379 atoms): 388 to 949 s each on 16 vCPUs (AMD EPYC, Intel Xeon)."]}